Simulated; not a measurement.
{"formula": "AgBiSeS", "space_group": "P6_3mc", "property": "relaxed structure and formation energy", "method": {"name": "r²SCAN+rVV10", "program": "dft", "known_error": "On compounds with a large volume per atom in our tests, it missed measured formation enthalpies by 0.06 eV per atom and volumes by 1.7% on average. Its competing phases and elements may have used any of our builds. Put on one zero, their energies agreed within 0.13 meV per atom in nine of ten, but about one magnetic run in fifty ended in another state."}, "notes": ["A learned potential took the relaxation's first steps, and DFT finished it. No distortion of lower symmetry was looked for, except any that an order of spins or orbitals brings, so the crystal may be unstable against one.", "The values with spin–orbit coupling rest on a further run, with no atom moved. All the others leave it out. In our tests on four compounds of Pb, formation energies lay 0.12 eV per atom below measured enthalpies on average without the coupling, and 0.03 below with it.", "The hull is built from a list of measured and predicted phases of these elements, in the same method. Most of those were relaxed by a learned potential and then loosely by DFT, which in a few left the potential's cell as it was.", "In our tests the cohesive energies of 22 transition metals missed by 0.4 eV per atom on average, and a compound carries its elements' errors in proportion.", "Without spin–orbit coupling, which lowers free atoms of Tl, Pb, Bi and Po, the cohesive energy is too high.", "The formation energy is relative to fcc Ag, rhombohedral Bi, trigonal Se and orthorhombic S₈.", "r²SCAN+rVV10 puts Cu's and Ag's filled d levels too high, so such a compound's gap is typically 0.6 to 1.1 eV too narrow, and can close.", "With spin–orbit coupling a gap in r²SCAN+rVV10 is usually too narrow, so it needn't be nearer the real one than the gap without."], "structure": {"cell": {"a": 4.143, "c": 13.876}, "sites": [["Ag", "2a", 0, 0, 0], ["Bi", "2b", "1/3", "2/3", 0.2227], ["Se", "2b", "1/3", "2/3", 0.5909], ["S", "2a", 0, 0, 0.3233]], "relaxed_in": "r²SCAN+rVV10", "before_relaxation": {"source": "a calculated one from the Alexandria database", "space_group": "P6_3mc", "cell": {"a": 4.2, "c": 14.002}, "sites": [["Ag", "2a", 0, 0, 0], ["Bi", "2b", "1/3", "2/3", 0.2229], ["Se", "2b", "1/3", "2/3", 0.5915], ["S", "2a", 0, 0, 0.3223]]}}, "values": {"formation_energy_eV_per_atom": -0.307, "energy_above_hull_meV_per_atom": 24, "cohesive_energy_eV_per_atom": 3.18, "band_gap_eV": 1.02, "gap_is_direct": false, "least_direct_gap_eV": 1.22, "density_g_per_cm3": 6.89, "volume_Å3_per_atom": 25.78, "magnetic_order": "none", "formation_energy_with_spin_orbit_eV_per_atom": -0.231, "band_gap_with_spin_orbit_eV": 0.57, "least_direct_gap_with_spin_orbit_eV": 0.73, "dimensions_of_bonding": 3, "is_polar": true, "nearest_neighbours_Å": {"Ag–S": 2.45, "Ag–Se": 2.7, "Bi–S": 2.77}, "neighbours": {"Ag": "1 S at 2.45 Å and 3 Se at 2.70 Å [AgSSe₃ tetrahedron, angles 100 to 118°]", "Bi": "3 S at 2.77 Å and 3 Se at 3.01 Å [BiS₃Se₃ octahedron, angles 87 to 97°]", "Se": "3 Ag at 2.70 Å and 3 Bi at 3.01 Å", "S": "1 Ag at 2.45 Å and 3 Bi at 2.77 Å"}, "shortest_distances_of_other_pairs_Å": {"Ag–Bi": 3.91}, "lowest_mixture_of_other_formulas": [{"formula": "AgBi3S5", "space_group": "C2/m", "share_of_atoms": 0.45, "formation_energy_eV_per_atom": -0.4, "structure_is_from": "the Materials Project"}, {"formula": "AgBiSe2", "space_group": "R-3m", "share_of_atoms": 0.4, "formation_energy_eV_per_atom": -0.33, "structure_is_from": "the Materials Project"}, {"formula": "Ag2Se", "space_group": "P2_12_12_1", "share_of_atoms": 0.15, "formation_energy_eV_per_atom": -0.125, "structure_is_from": "the Materials Project"}], "energy_above_that_mixture_meV_per_atom": 24}, "notes_on_the_results": {"notes": ["Through its 3 Se and 1 S, Ag shares edges with 3 Bi, and corners with 6 Ag (Ag–Se–Ag 100°) and 6 Bi. Through its 3 Se and 3 S, Bi shares edges with 3 Ag and 6 Bi, and corners with 6 Ag.", "Another structure of this formula, one from the Materials Project in space group P4/mmm, lies 67 meV per atom above the crystal.", "No moments survive from a start with parallel spins.", "The band gap is indirect, from a point near k = (0.15, 0.15, 0) to Γ. The least direct gap lies at Γ. Here k is in the reciprocal axes of the conventional cell."]}, "run_times": {"relaxation_and_ground_state": ["The learned potential PET-MAD, first guess at the structure, which DFT may not use (8 atoms): 18 s on 4 vCPUs (AMD EPYC).", "r²SCAN+rVV10 single point, 3 runs (8 atoms): from 8 s (50 k-points) to 15 s (243 k-points) on 4 vCPUs (AMD EPYC), summing to 32 s.", "r²SCAN+rVV10 relaxation (8 atoms, 98 k-points, 5 steps): 19 s on 4 vCPUs (AMD EPYC).", "r²SCAN+rVV10 single point with band energies, 4 runs (8 atoms, 72 k-points): from 7 s (bands at 8 k-points) to 16 s (bands at 47 k-points) on 4 vCPUs (AMD EPYC), summing to 43 s.", "r²SCAN+rVV10+SOC single point with band energies, 2 runs (8 atoms, 50 k-points): 11 s (bands at 10 k-points) and 11 s (with a search for the band edges over many further k-points) on 16 vCPUs (AMD EPYC).", "Together these used 13 vCPU-minutes."]}}